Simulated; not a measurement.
{"formula": "Rb6Si10O23", "space_group": "P-62m", "property": "spin–orbit splittings at the band edges", "method": {"name": "r²SCAN with spin–orbit coupling", "program": "dft", "known_error": "In our tests on 11 semiconductors with no atom heavier than tellurium, r²SCAN's split-off energies were typically 5% under the measured ones (in Carrier and Wei, arXiv:cond-mat/0403409), while its gaps are usually too narrow, and its spin splittings have had only one test against measurement (Sakano et al., arXiv:1205.3005)."}, "notes": ["The bands, and so the gap, were made self-consistent with spin–orbit coupling, with no atom moved.", "The remaining notes are on the crystal's structure and ground state.", "A real form can lie above another if it is made at high pressure or temperature. DFT can also misrank two forms, as r²SCAN puts rutile above anatase, and hcp Co above bcc.", "The gap in r²SCAN is typically 20 to 30% too narrow, by our tests."], "values": {"r²SCAN_gap_without_the_coupling_eV": 4.72, "r²SCAN_gap_with_the_coupling_eV": 4.72, "valence_top_at": "A", "conduction_bottom_at": "Γ", "valence_spin_splitting_meV": 0, "conduction_spin_splitting_meV": 0, "conduction_spin_splitting_coefficient_α_eV_Å": "under 0.05"}, "structure": {"cell": {"a": 9.551, "c": 8.225}, "sites": [["Rb", "3f", 0.2387, 0, 0], ["Rb", "3g", 0.2525, 0, 0.5], ["Si", "4h", "1/3", "2/3", 0.1956], ["Si", "6i", 0.6037, 0, 0.3025], ["O", "2c", "1/3", "2/3", 0], ["O", "3g", 0.6166, 0, 0.5], ["O", "6i", 0.752, 0, 0.2219], ["O", "12l", 0.1502, 0.5706, 0.2603]], "relaxed_in": "r²SCAN", "starting_structure": "a calculated one from the Materials Project"}, "ground_state": {"method": "r²SCAN", "program": "dft", "energy_above_hull_meV_per_atom": 19, "magnetic_order": "none"}, "notes_on_the_results": {"notes": ["Without the coupling, neither edge is a threefold level that lies clear of the other bands, so no split-off energy is given.", "Spins at the valence edge: the band's two branches lie within 1 meV of each other. At A the level is fourfold, or nearly, so no one linear coefficient describes it.", "Spins at the conduction edge: the band's two branches lie within 1 meV of each other. Near Γ they have no splitting that is linear in k, or one with a coefficient under 0.05 eV Å.", "The remaining notes are on the crystal's structure and ground state.", "Another structure of this formula, a measured one (COD 1528018) in space group Amm2, lies 19 meV per atom below the crystal."]}, "run_times": {"this_property": ["r²SCAN+SOC single point with band energies (39 atoms, 3×3×3 k-mesh, with a search for the band edges over many further k-points): 1.9 min on 16 vCPUs (AMD EPYC)."]}}